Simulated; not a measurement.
{"formula": "Li2CaZrF8", "space_group": "I-4", "property": "electric field gradients and quadrupole couplings", "method": {"name": "r²SCAN", "program": "dft", "known_error": "In our tests on 74 crystals, 83 quadrupole couplings of various elements lay typically 10% from the measured ones, and within 25% four times in five, though small ones can be far off."}, "notes": ["The gradients are for atoms at rest. Vzz is the tensor's principal value of largest size. A coupling is the size of eQVzz/h, for the isotope's tabulated quadrupole moment Q (Stone, IAEA, INDC(NDS)-0833, 2021). A site's number counts its element's sites in the structure's order.", "The remaining notes are on the crystal's structure and ground state.", "The gap of a halide in r²SCAN is typically 25 to 35% too narrow, by our tests."], "structure": {"cell": {"a": 5.098, "c": 10.529}, "sites": [["Li", "2a", 0, 0, 0], ["Li", "2c", 0, 0.5, 0.25], ["Ca", "2b", 0, 0, 0.5], ["Zr", "2d", 0, 0.5, 0.75], ["F", "8g", 0.1478, 0.2864, 0.9114], ["F", "8g", 0.1831, 0.7849, 0.321]], "relaxed_in": "r²SCAN", "starting_structure": "a calculated one, made by putting other elements into a structure from the Materials Project or the Crystallography Open Database and relaxing it with the learned potential PET-OMat"}, "values": {"sites": {"Li1": {"Vzz_1e21_V_per_m2": 0.06, "asymmetry": 0.0, "Vzz_axis": "along c", "isotope": "7Li", "quadrupole_coupling_size_MHz": 0.058, "highest_NQR_line_MHz": 0.029}, "Li2": {"Vzz_1e21_V_per_m2": 0.187, "asymmetry": 0.0, "Vzz_axis": "along c", "isotope": "7Li", "quadrupole_coupling_size_MHz": 0.181, "highest_NQR_line_MHz": 0.09}, "Ca": {"Vzz_1e21_V_per_m2": -0.75, "asymmetry": 0.0, "isotope": "43Ca", "quadrupole_coupling_size_MHz": 0.738, "highest_NQR_line_MHz": 0.158}, "Zr": {"Vzz_1e21_V_per_m2": -2.32, "asymmetry": 0.0, "isotope": "91Zr", "quadrupole_coupling_size_MHz": 9.87, "highest_NQR_line_MHz": 2.96}, "F1": {"Vzz_1e21_V_per_m2": 5.39, "asymmetry": 0.55}, "F2": {"Vzz_1e21_V_per_m2": 5.34, "asymmetry": 0.63}}}, "ground_state": {"method": "r²SCAN", "program": "dft", "energy_above_hull_meV_per_atom": 0, "magnetic_order": "none"}, "run_times": {"this_property": ["r²SCAN single point with electric field gradients (12 atoms, 300 k-points): 13 s on 4 vCPUs (Intel Xeon)."]}}